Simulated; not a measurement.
{"formula": "Mg5Ag4In4", "space_group": "I4/m", "property": "orbital make-up of the electronic states", "method": {"name": "r²SCAN, with Löwdin's projections of the states", "program": "our DFT code", "known_error": "In our tests on 61 crystals, our DFT code and VASP agreed within 0.05 eV on a centre and 1 point on a share nine times in ten, but another choice of orbitals often changes a share by 10 to 60% of itself, and typically moves a centre by 0.1 eV, or by 0.3 for an early metal's d and 0.7 for a metal's p."}, "notes": ["Our DFT code projects the states on free atoms' orbitals, made orthogonal by Löwdin's method, and our own script averages over energy, so counts and shares are approximate.", "A shell's centre is the mean energy of the middle 80% of its filled states, over all its element's atoms, and its marks are the means around their 10% and 90% points. Its count includes its share of the bonds, so a formally empty shell has one too.", "Energies are from the Fermi level, and states are counted down to −12 eV, or −17 for In 5s and In 5p. A shell may have gaps between its marks, so its centre is a mean and needn't be a level. Weight in a distant band can pull a mark far out, and the centre too.", "Densities of states are of both spins, and are converged to about 5%, except beside narrow peaks and in dips. Those at the Fermi level are averaged over about 0.1 eV, so beside a steep edge they take in its tail.", "These states are calculated without spin–orbit coupling, which would split In 5p."], "caution": "Some of these results are doubtful; see the notes after them.", "structure": {"cell": {"a": 10.926, "c": 4.645}, "sites": [["Mg", "2a", 0, 0, 0], ["Mg", "8h", 0.313, 0.4141, 0], ["Ag", "8h", 0.0992, 0.2318, 0], ["In", "8h", 0.124, 0.6316, 0]], "relaxed_in": "r²SCAN", "starting_structure": "a calculated one from the Alexandria database"}, "values": {"filled_shells": {"Ag 4d": {"electrons_per_atom": 9.8, "centre_eV": -5.49, "lower_mark_eV": -6.0, "upper_mark_eV": -4.8}, "In 5s": {"electrons_per_atom": 1.6, "centre_eV": -5.22, "lower_mark_eV": -8.0, "upper_mark_eV": -1.1}, "In 5p": {"electrons_per_atom": 2.5, "centre_eV": -2.93, "lower_mark_eV": -6.5, "upper_mark_eV": -0.5}}, "states_at_the_fermi_level_per_eV_per_atom": 0.32, "mean_states_per_eV_per_atom_in_ranges_from_the_fermi_level": {"−1.5 to 0 eV": 0.34, "−0.3 to 0 eV": 0.34, "0 to 0.3 eV": 0.3, "0 to 1.5 eV": 0.34}, "shares_at_the_fermi_level_percent": {"In 5p": 43, "In 5s": 13, "Ag 4d": 4, "the rest": 40}, "states_at_the_fermi_level_per_eV_per_atom_of_its_element": {"Ag 4d": 0.043, "In 5s": 0.14, "In 5p": 0.45}}, "ground_state": {"method": "r²SCAN", "program": "our DFT code", "energy_above_hull_meV_per_atom": 83, "magnetic_order": "none"}, "notes_on_the_results": {"notes": ["Within 1.5 eV of the Fermi level the density of states, per eV and atom and averaged over about 0.1 eV, is highest (0.43) at +1.45 eV. Within 1.5 eV of the Fermi level it is lowest (0.27) at +0.30 eV.", "The rest of the states lies in shells that aren't named, such as most elements' outer s, or in no orbital, as between the atoms. At the Fermi level it is so large that the named shells are a poor description. Most metals' empty p shells aren't projected on, so their neighbours' counts and shares take in part of that weight."]}, "run_times": {"this_property": ["Our DFT code, r²SCAN single point with density of states (13 atoms, 8×8×8 k-mesh, 15×15×15 k-mesh for the density of states): 48 s on 16 vCPUs (AMD EPYC)."]}}